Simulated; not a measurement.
{"property": "capture of carriers at a defect's level", "host": "monoclinic HfO₂", "formula": "HfO2", "space_group": "P2_1/c", "defect": "Sr on a site of Hf next to Sr on a site of Hf", "symbol": "Sr_Hf–Sr_Hf", "level": "(0/-1)", "method": "Every value is calculated by DFT, and not measured, in our plane-wave PAW DFT code. Each is under its method's name: the screened hybrid HSE06; DD-r²SCAN, which is r²SCAN with a share of 1/ε∞ = 0.22 of unscreened exact exchange; the middle-range hybrid HISS; or plain r²SCAN, whose gap is too narrow. The cell has 144 sites, on r²SCAN's lattice, with one mean-value k-point and smooth cutoffs centred on 510 eV (HSE06 and HISS) and 540 eV (DD-r²SCAN and r²SCAN). Each charge's start came from a search of many sites, shapes and spins in r²SCAN and HSE06, on an earlier build. HSE06 relaxed those starts. To find two states that a downhill path joins, one charge's structure is then given the other charge and relaxed. Each method relaxed both states at those spins, and followed each along the line through the minima, with closed shells kept unpolarised. Lower electronic states were searched for at both minima's structures, and not at the other points. The points take a looser SCF tolerance than the default, which moved a test's energy by under 0.2 meV. Where the carrier leaves its orbital on the defect, the difference of the two curves is extended as a straight line. Levels have Kumagai and Oba's correction (Phys. Rev. B 89, 195205), and count from that method's own band edges. The ions beyond the cell are added, as a second vibration that a point charge displaces, to the relaxation energies, Huang–Rhys factors, light, barriers and cross-sections. Cross-sections follow Alkauskas, Yan and Van de Walle (Phys. Rev. B 90, 075202), on each method's anharmonic curves. All take HSE06's electron–phonon coupling with the bands within 26 meV of the edge, uncorrected for the cell's charge, and a point charge's Sommerfeld factor at HSE06's harmonic mean mass. That analysis is by our own code. There is no spin–orbit coupling, dispersion term, vibrational entropy or narrowing of the gap by vibrations.", "lab_check": {"result": "This kind missed most of the marks that were set before it was compared with measurements. Only its levels passed. The figures are HSE06's, mostly for Si, Ge and GaN, and no gate oxide or silicon nitride was checked.", "levels": "Passed in HSE06 and DD-r²SCAN, and missed in the other two. 55 of 57 were found, and missed by 0.13 eV on average (10% of the gap), and by up to 0.67. DD-r²SCAN's missed by 0.13, HISS's by 0.18 and r²SCAN's by 0.28. Differences within a host missed by 0.14 eV, which is 90% of their mean size, though those over 0.2 eV had the right sign in 93% of pairs. The only three in oxides (Ga₂O₃ and ZnO) were all about 0.4 eV too shallow (34 to 71% of their depth). HSE06's gaps of GaN and AlN are 8% too narrow, and the other hybrids' 5 to 16% too wide. Oxides' gaps may be further off.", "relaxation_energies": "Missed. 20 were too large by 0.17 eV on average (53% of the measured mean), as an offset and not a factor, and the other hybrids' were larger still. In GaN about 0.07 eV of that comes from how the measured ones are defined. Changes within a host were good to 28%, and those over 0.1 eV had the right sign in 96% of pairs. Ten phonon energies were 37% too low, largely as they leave out the ions beyond the cell.", "light": "Missed. All 16 energies were too low, by 0.45 eV on average (17%; DD-r²SCAN's missed by 12% and HISS's by 11%) and by up to 1.3 in ZnO, though changes over 0.2 eV within a host all had the right sign. Ten widths in GaN were within 11% on average, but their order was unreliable.", "cross_sections": "Missed badly. 30 of 44 got a value. The 16 that release under three times their relaxation energy were off by a median factor of 10, and by up to 10⁵. The other 14 were off by a median factor of about 6,000, and by up to 10¹⁰ or more, nearly all too low, as were all 7 at attractive centres.", "barriers": "Missed. The cross-sections' own had a value for only 11, which missed by 0.02 eV on average, or as much as their size. Of the 16 classical barriers on the curves, 8 were under 0.1 eV, and the rest were 0.12 to 2.3 eV. So a high barrier or a small cross-section here doesn't show that the real capture is slow."}, "known_error": "A random sample, of 69 levels of 25 defects, was repeated in HSE06 in a cell about twice as large, at one k-point. In gaps over 2 eV the levels moved by 0.3% of the gap on average, the relaxation energies by 1.5% of their mean and the barriers by 5% of theirs. In narrower gaps those were 1.3%, 7% and 27%, the last mostly in a few cases. Cross-sections typically moved under twofold, but at worst by over 10⁵ (in Ge). By the later, fuller set of those repeats, about one in nine distances between the minima, and one in seven Huang–Rhys factors, moved by 10% or more. Searching 26 crossings in all coordinates changed their barriers by about 20% of their mean, and lowered 5 by over 0.1 eV. In a small cell, VASP's HSE06 repeated 172 sums of the two relaxation energies to 0.3% of their mean in the wider gaps, and to 0.5% in the narrower. In one more it ended in another electronic state, and was 55% higher. A barrier that rests on an extended curve is rough. Searching 61 defects again, with three times the random moves, found a lower state at 7 of their 183 stable charges (4%).", "definitions": "Q is the mass-weighted distance along the straight line from the higher charge's minimum (x = 0) to the lower's (x = 1). A charge's relaxation energy is its energy at the other's structure above its own minimum. Its phonon energy is from the cell's curvature along Q about that minimum, and its Huang–Rhys factor counts the phonons in its relaxation. A barrier on the curves is the least classical energy at which the two states meet, with the carrier at its band's edge. Tunnelling or a crossing off the line can make a real activation energy far lower, and a repulsive centre's field adds to it. Marcus's is (released − λ)²/4λ, for the mean relaxation energy λ, where the two are within twofold. A capture is inverted if it releases more than the final charge's relaxation energy. Light's energies are vertical ones, between the level and that band's edge. They're given where they lie in the gap and both charges keep the carrier on the defect, and don't show that it glows. A width is at half height, for a Gaussian. It takes one vibration along the line for all those in the cell, and so is narrower than they would give wherever soft and stiff ones both take part. A cross-section is for direct capture by many phonons alone, into one final structure, and is the coefficient over √(3kT/m), with the density-of-states mass. It leaves out capture through excited or hydrogen-like states, other vibrations, Auger capture and light, so a real one can be far larger. The carrier is taken to be in its band, though many oxides trap holes by themselves. A host's atom between the sites, with an empty site beside it, has sometimes just swung aside by about 1 Å, with its bonds whole. A small v is a vacancy.", "notes_with_values_in_HSE06_unless_they_name_another_method": ["In this host HSE06 traps a hole with no defect, about 0.11 eV from its band's edge. So a defect binds one only by as much as its level is deeper than that.", "Some of these results are doubtful; see the notes after them."], "band_gap_eV": {"HSE06": 5.72, "DD-r²SCAN": 6.58, "HISS": 6.58, "r²SCAN": 4.59}, "level_above_valence_band_eV": {"HSE06": 0.86, "DD-r²SCAN": 1.12, "HISS": 1.32, "r²SCAN": -0.09}, "distance_between_the_minima_u½Å": {"HSE06": 5.38, "DD-r²SCAN": 5.44, "HISS": 5.66, "r²SCAN": 4.36}, "longest_move_of_an_atom_Å": {"HSE06": 0.53, "DD-r²SCAN": 0.55, "HISS": 0.59, "r²SCAN": 0.42}, "part_of_each_relaxation_energy_from_ions_beyond_the_cell_eV": 0.28, "states": [{"charge": 0, "net_spin_μB": 0, "structure_in_HSE06": "One O lies between the sites, with 2 O at 1.41 to 1.44 Å, 1 Hf at 2.28 Å and 2 Sr at 2.61 to 2.95 Å. One Sr lies on a 7-fold site of Hf, with 7 O at 2.29 to 2.61 Å. One Sr lies on a 7-fold site of Hf, with 7 O at 2.25 to 2.95 Å. A 3-fold site of O is empty, 2.34 Å from the O, 1.95 Å from the Sr and 2.07 Å from the Sr.", "relaxation_is_a_rough_one_from_an_extended_curve_in": "HSE06, DD-r²SCAN, HISS and r²SCAN", "relaxation_energy_eV": {"HSE06": 1.86, "DD-r²SCAN": 2.03, "HISS": 2.79, "r²SCAN": 3.47}, "phonon_energy_meV": {"HSE06": 58, "DD-r²SCAN": 58, "HISS": 68, "r²SCAN": 44}, "Huang_Rhys_factor": {"HSE06": 31.0, "DD-r²SCAN": 33.0, "HISS": 40.0, "r²SCAN": 76.0}}, {"charge": -1, "net_spin_μB": 1, "structure_in_HSE06": "One O lies between the sites, with 1 O at 1.31 Å, 1 Hf at 2.23 Å and 2 Sr at 2.52 to 2.57 Å. One Sr lies on a 7-fold site of Hf, with 7 O at 2.28 to 2.57 Å. One Sr lies on a 7-fold site of Hf, with 7 O at 2.24 to 2.53 Å. A 3-fold site of O is empty, 1.94 Å from the O, 1.94 Å from the Sr and 2.11 Å from the Sr.", "relaxation_energy_eV": {"HSE06": 4.18, "DD-r²SCAN": 4.34, "HISS": 4.74, "r²SCAN": 3.58}, "phonon_energy_meV": {"HSE06": 26, "DD-r²SCAN": 27, "HISS": 30, "r²SCAN": 27}, "Huang_Rhys_factor": {"HSE06": 150.0, "DD-r²SCAN": 150.0, "HISS": 150.0, "r²SCAN": 130.0}}], "electron_capture": {"reaction": "Sr_Hf–Sr_Hf(0) + e⁻ → Sr_Hf–Sr_Hf(-1)", "centre": "neutral", "energy_released_eV": {"HSE06": 4.86, "DD-r²SCAN": 5.46, "HISS": 5.26, "r²SCAN": 4.68}, "barrier_rests_on_an_extended_curve_in": "HSE06, DD-r²SCAN, HISS and r²SCAN", "barrier_on_the_curves_eV": {"HSE06": "0.1 to 1.2, by where the extension begins", "HISS": "0.0 to 1.4, by where the extension begins", "r²SCAN": 0.08}, "Marcus's_barrier_eV": {"HISS": 0.15, "r²SCAN": 0.09}, "emitted_light_eV": {"HSE06": 0.68, "DD-r²SCAN": 1.12, "HISS": 0.51, "r²SCAN": 1.1}, "its_width_at_0_K_eV": {"DD-r²SCAN": 0.87}, "doubts_on_the_cross_section": "In DD-r²SCAN and r²SCAN the curves cross close to the minimum at which the coupling was taken, where a coupling that is linear in the move vanishes, so the cross-section may be off tenfold or more, mostly by being too small. The coupling was taken at a minimum beyond the stretch over which the curves follow one orbital, so it may be another orbital's.", "direct_multiphonon_cross_section_at_300_K_cm²": {"DD-r²SCAN": 1.6e-16, "r²SCAN": 4.2e-16}, "in_HSE06": {"coupling_eV_per_u½Å": 0.11, "coupling_taken_at": "Sr_Hf–Sr_Hf(0)", "Sommerfeld_factor_at_300_K": 1.0}}, "hole_capture": {"reaction": "Sr_Hf–Sr_Hf(-1) + h⁺ → Sr_Hf–Sr_Hf(0)", "centre": "attractive", "energy_released_eV": {"HSE06": 0.86, "DD-r²SCAN": 1.12, "HISS": 1.32, "r²SCAN": -0.09}, "barrier_rests_on_an_extended_curve_in": "r²SCAN", "barrier_on_the_curves_eV": {"r²SCAN": "0.4 to 0.7, by where the extension begins"}, "Marcus's_barrier_eV": {"HISS": 0.4, "r²SCAN": 0.93}, "absorbed_light_that_frees_the_carrier_eV": {"HSE06": 5.04, "DD-r²SCAN": 5.46, "HISS": 6.06, "r²SCAN": 3.49}, "no_cross_section": "No usable electron–phonon coupling was obtained."}, "agreement_between_methods": {"the_level_lies": {"in the gap's lower half": "HSE06, DD-r²SCAN and HISS", "outside the gap": "r²SCAN"}, "the_electron's_capture_is": {"inverted": "HSE06, DD-r²SCAN, HISS and r²SCAN"}, "the_hole's_capture_is": {"not inverted": "HSE06, DD-r²SCAN, HISS and r²SCAN"}, "range_of_λ_among_the_hybrids_as_percent_of_its_mean": 22}, "atoms_in_HSE06": {"orbital_that_takes_the_carrier": "By Löwdin's projections at x = 0.4 and one k-point, which can make like atoms differ, it has 36% on O1 (mostly p), 36% on O3 (mostly p) and 12% on O2 (mostly p), and 2% on the half of the atoms that is furthest from the defect.", "bonds_and_near_distances_that_change_most_Å_from_0_to_-1": ["O1–O3 1.440 → 2.395", "O1–Sr2 2.949 → 2.516", "Hf4–O3 2.389 → 2.123", "Hf3–O3 2.286 → 2.046", "Hf3–O12 2.103 → 2.264", "Hf1–O3 2.197 → 2.086"], "columns": "atom | place at x = 0, in Å from the defect's middle | move to x = 1, in Å | moments at x = 0 and 1, in μB | Bader charges likewise", "nearest_atoms": ["O1 | 0.11 0.58 -1.47 | 0.21 -0.34 0.35 | 0.00 0.48 | -0.20 -0.38", "Sr1 | -1.53 0.98 0.53 | 0.01 -0.01 -0.01 | 0.00 0.01 | 1.59 1.59", "Sr2 | 1.27 -1.59 0.14 | 0.01 -0.07 0.07 | 0.00 0.02 | 1.59 1.58", "O2 | 0.39 -0.68 -2.02 | 0.01 -0.07 0.04 | 0.00 0.36 | -0.66 -0.48", "O3 | 0.04 1.52 -2.56 | 0.08 0.31 -0.34 | 0.00 0.05 | -0.70 -1.33", "O4 | -0.75 -2.50 -0.23 | 0.01 -0.02 -0.01 | 0.00 0.01 | -1.38 -1.38", "O5 | 2.09 -3.08 1.65 | 0.04 -0.05 0.03 | 0.00 0.00 | -1.40 -1.40", "Hf1 | 2.08 0.71 -2.61 | -0.18 0.09 0.01 | 0.00 0.00 | 2.73 2.75", "O6 | -0.38 2.80 -0.23 | 0.06 -0.06 -0.04 | 0.00 0.00 | -1.34 -1.34", "O7 | -2.38 -0.52 -1.06 | -0.01 -0.01 0.01 | 0.00 0.00 | -1.39 -1.39", "O8 | -0.72 1.75 2.60 | 0.00 0.00 -0.01 | 0.00 0.00 | -1.36 -1.36", "O9 | 2.52 -3.14 -1.15 | -0.01 0.00 0.00 | 0.00 0.00 | -1.40 -1.40", "O10 | -2.81 -0.59 1.77 | -0.01 0.00 0.01 | 0.00 0.00 | -1.40 -1.40", "O11 | 2.39 -0.31 1.81 | 0.01 -0.02 0.02 | 0.00 0.00 | -1.42 -1.42", "Hf2 | 0.99 0.79 2.91 | 0.00 -0.01 0.00 | 0.00 0.00 | 2.70 2.69", "Hf3 | -1.20 3.36 -2.00 | 0.09 -0.10 -0.07 | 0.00 0.00 | 2.76 2.76", "Hf4 | -0.72 1.00 -4.77 | 0.03 0.10 0.05 | 0.00 0.00 | 2.76 2.77", "O12 | -2.23 4.83 -0.90 | 0.00 0.00 0.01 | 0.00 0.00 | -1.40 -1.41"]}, "curves_in_HSE06": {"columns": "x | Q in u½Å | the cell's energy in eV above its own minimum, of Sr_Hf–Sr_Hf(0) | of Sr_Hf–Sr_Hf(-1). Brackets mark a point that the curve leaves out, as one charge's electrons are changing their state there or before it, and a dash one that wasn't obtained.", "points": ["-0.35 | -1.89 | 2.674 | –", "-0.28 | -1.51 | 1.449 | –", "-0.20 | -1.08 | 0.613 | –", "-0.17 | -0.89 | 0.388 | (4.808)", "0.00 | 0.00 | 0.000 | (3.900)", "0.20 | 1.08 | 0.261 | 2.023", "0.40 | 2.15 | 0.686 | 0.882", "0.60 | 3.23 | 1.041 | 0.342", "0.80 | 4.30 | 1.293 | 0.088", "1.00 | 5.38 | (1.468) | 0.000", "1.26 | 6.77 | (1.716) | 0.180", "1.47 | 7.89 | (2.113) | 0.614", "1.69 | 9.11 | – | 1.408", "1.93 | 10.38 | – | 2.612"]}, "host_crystal": {"primitive_cell_Å": ["5.1136 0.0000 -0.0068", "0.0000 5.1816 0.0000", "-0.8647 0.0000 5.2237"], "supercell_matrix": [[-1, 2, -1], [1, 2, 1], [2, -1, -1]], "nearest_image_Å": 12.4, "means_over_directions_in_r²SCAN": {"optical_permittivity": 4.55, "static_permittivity": 17.6, "mean_longitudinal_optical_phonon_meV": 83}, "masses_of_one_band_and_valley_in_HSE06": {"electron": {"density_of_states": 1.6, "harmonic_mean": 1.3}, "hole": {"density_of_states": 3.1, "harmonic_mean": 2.7}}}, "notes_on_the_results": {"notes_with_values_in_HSE06_unless_they_name_another_method": ["This Sr_Hf–Sr_Hf(0) lies 0.58 eV above the lowest that was found at that charge, and so is metastable. The level between the two charges' lowest states is at 1.44 eV from the valence band's edge.", "Sr_Hf–Sr_Hf(-1) is never the lowest charge (a negative U), by at least 0.16 eV: 0 and -2 are equal at 1.28 eV from the valence band's edge.", "In HSE06, HISS and r²SCAN the carrier changes its orbital on the defect between the minima. The curves keep to one orbital, so barriers beyond that change are less sure.", "In r²SCAN the level lies outside the gap, so one of the two charges would give up its carrier to a band."]}, "run_times": ["HSE06 relaxation and search for lower electronic states in our DFT code, 4 runs (144 atoms): 32 to 49 s each on one H100.", "HSE06 in our DFT code: both charges' relaxations, the points of both curves, and the searches for lower electronic states (144 atoms): 258 s on one H100.", "HSE06 relaxation of the perfect supercell, and band edges in the primitive cell, in our DFT code (144 atoms): 19 s on one H200.", "HSE06 electron–phonon couplings with the band edges in our DFT code (144 atoms): 75 s on one H100.", "DD-r²SCAN in our DFT code: both charges' relaxations, the points of both curves, and the searches for lower electronic states (144 atoms): 351 s on one H100.", "DD-r²SCAN relaxation of the perfect supercell, and band edges in the primitive cell, in our DFT code (144 atoms): 17 s on one H200.", "HISS in our DFT code: both charges' relaxations, the points of both curves, and the searches for lower electronic states (144 atoms): 393 s on one H100.", "HISS relaxation of the perfect supercell, and band edges in the primitive cell, in our DFT code (144 atoms): 49 s on one H200.", "r²SCAN in our DFT code: both charges' relaxations, the points of both curves, and the searches for lower electronic states (144 atoms): 1,641 s on 32 vCPUs (AMD EPYC 9755).", "r²SCAN relaxation of the perfect supercell, and band edges in the primitive cell, in our DFT code (144 atoms): 20 s on 32 vCPUs (AMD EPYC)."]}